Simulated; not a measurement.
{"formula": "RuRh6Zn", "space_group": "P4/mmm", "property": "Bader charges", "method": {"name": "r²SCAN, with Bader's analysis of the density", "program": "our DFT code", "known_error": "In our tests on over 100 crystals, our DFT code's and VASP's mean charges of an element differed by 0.01 e in the median, and by about 0.3 e at most, in perchlorates, where our DFT code's match a calculation with all the electrons."}, "notes": ["Sites are numbered by element in the order of the structure's list, and are given only where an element's atoms differ by 0.05 e or more.", "A Bader charge is not an oxidation state: in a salt it's usually smaller, and in an alloy it also counts how the atoms share the space.", "Our own script averages the atoms' charges, and gives any maximum of the density on a bond between two like atoms of a non-metal or metalloid to those atoms.", "Electrons between the atoms, as in an electride, count as an atom's unless the density has a maximum there."], "structure": {"cell": {"a": 3.79, "c": 7.606}, "sites": [["Ru", "1a", 0, 0, 0], ["Rh", "1c", 0.5, 0.5, 0], ["Rh", "1d", 0.5, 0.5, 0.5], ["Rh", "4i", 0, 0.5, 0.2459], ["Zn", "1b", 0, 0, 0.5]], "relaxed_in": "r²SCAN", "starting_structure": "a calculated one from the Alexandria database"}, "values": {"mean_charges_e": {"Ru": 0.27, "Rh": -0.13, "Zn": 0.5}, "charges_of_unlike_sites_e": {"Rh1": -0.06, "Rh2": -0.19, "Rh3": -0.13}, "mean_basin_volumes_Å3": {"Ru": 13.2, "Rh": 14.3, "Zn": 10.5}}, "ground_state": {"method": "r²SCAN", "program": "our DFT code", "energy_above_hull_meV_per_atom": 21, "magnetic_order": "none"}, "run_times": {"this_property": ["Our DFT code, r²SCAN single point with Bader charges (8 atoms, 810 k-points): 28 s on 4 vCPUs (AMD EPYC)."]}}